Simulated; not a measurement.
{"formula": "Ba2ScZrSe6", "space_group": "Fm-3m", "property": "optical response and colour of a metal", "method": {"name": "r²SCAN+rVV10", "program": "dft", "known_error": "In our tests on 21 metals, its reflectance near 633 nm missed the measured one by 4 percentage points in the median, but by 19 to 28 in copper, TiN and AuAl₂, and in an earlier test by 38 in VN."}, "notes": ["The spectrum is that of independent particles, without local fields or spin–orbit coupling. The free electrons' damping isn't calculated, but taken as 0.1 eV. The transitions between bands are smeared by 0.1 eV, and their lifetimes, which would smooth peaks and dips, are left out.", "A reflectance is a flat surface's at normal incidence, and the colour is that of its mirror reflection in daylight. They and ε are means over polarisations. The film is free-standing and has that mean ε, and the sunlight is AM1.5G. The sphere is far smaller than the wavelength, and a value for a range is a mean over photon energy.", "The lowest plasmon is taken as the first energy at which ε₁ rises through zero with an ε₂ under 2, or under 5 if that zero is sharp. The strongest peak of energy loss can lie far higher."], "values": {"unscreened_plasma_energy_of_free_electrons_eV": 2.29, "lowest_plasmon_eV": 0.87, "interband_onset_eV": null, "width_of_clear_window_above_plasmon_eV": 0.51, "reflectance_percent": {"450 nm": 37, "550 nm": 30, "633 nm": 30, "650 nm": 30}, "permittivity_at_633_nm": {"ε1": 9.2, "ε2": 5.2}, "interband_ε2": {"0.5 eV": 4.7, "0.75 eV": 1.1, "1 eV": 0.35, "1.25 eV": 0.34, "1.5 eV": 1.7, "2 eV": 5.2, "3 eV": 8.8, "5 eV": 6.4}, "colour_CIELAB": {"L*": 61, "a*": 2, "b*": -8, "C*": 8}, "sunlight_absorbed_by_an_opaque_piece_percent": 70, "daylight_through_a_10_nm_film_percent": 53, "absorption_of_a_small_sphere_in_water_um2_per_um3": {"400 to 700 nm": 9.4, "700 to 1350 nm": 2.0}, "mean_interband_ε2_from_800_to_2500_nm": 1.1}, "structure": {"cell": {"a": 10.437}, "sites": [["Ba", "8c", 0.25, 0.25, 0.25], ["Sc", "4a", 0, 0, 0], ["Zr", "4b", 0.5, 0.5, 0.5], ["Se", "24e", 0.2494, 0, 0]], "relaxed_in": "r²SCAN+rVV10", "starting_structure": "a calculated one from the Alexandria database"}, "ground_state": {"method": "r²SCAN+rVV10", "program": "dft", "energy_above_hull_meV_per_atom": 112, "magnetic_order": "none"}, "notes_on_the_results": {"notes": ["With the transitions between bands, the lowest plasmon lies at 0.87 eV, where the mean ε₁ rises through zero and ε₂, with the free electrons' part, is 1.4.", "Up to 8 eV, the mean ε₂ of the transitions between bands has local peaks of 11 at 2.9 eV, 6.7 at 4.9 eV, 7.6 at 6.2 eV and 5.3 at 7.6 eV. It is already over 1 at 0.3 eV, the lowest energy that is looked at, so no onset is given. But it falls under 1 higher up. Counting only energies below 5 eV, it stays there longest from 0.77 eV, and that stretch ends at 1.38 eV. It stays under 1 from the plasmon up to 1.38 eV, which is a clear window of 0.51 eV.", "Between 0.5 and 5 eV, a small sphere of it in water absorbs with its most prominent peak at 0.76 eV, where its cross-section for each volume is 35 μm² per μm³ and ε is −3.0 + 2.2i. By 5 eV that cross-section has risen further, to 48. The sphere's plasmon needs ε₁ near −3.5 and a small ε₂."]}, "run_times": {"this_property": ["r²SCAN+rVV10 single point with independent-particle optics (10 atoms, 6×6×6 k-mesh, 168 bands, k·p interpolation between the k-points): 56 s on 4 vCPUs (Intel Xeon)."]}}